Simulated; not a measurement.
{"formula": "Tl2VCl6", "space_group": "I4/mmm", "property": "effective masses", "method": {"name": "r²SCAN+U+rVV10 without spin–orbit coupling or phonons, as the bare bands' conductivity masses, averaged over each edge's carriers at 300 K", "program": "The DFT code and BoltzTraP2 26.3.1"}, "notes": ["A carrier's mass is the harmonic mean over directions.", "The distance to the next band is the least at one k-point, among the states within 0.1 eV of the edge.", "The masses are averaged over magnetic domains.", "A density-of-states mass is that of one band with both spins which would hold as many carriers.", "Spin–orbit coupling on its heavy atoms can change the masses markedly.", "The moments are held in their order, which a real crystal may have lost at 300 K. Another order, even of nearly the same energy, can halve or double a heavy mass.", "The calculated cell is nearly 2 copies of a smaller one. That folds the bands, so the next band can be the same one, brought from another wavevector.", "These masses can depend strongly on the U, and with the same U two codes differed by a quarter in one of our tests. Real carriers in such a crystal may hop as small polarons, which are left out.", "The remaining notes are on the crystal's structure and ground state.", "The ground state leaves out spin–orbit coupling, which may narrow or close its gap.", "In our tests on five chlorides and bromides, the gap in r²SCAN with a U was up to 1.5 eV too narrow.", "r²SCAN+U+rVV10 can choose the wrong magnetic order, or give one to a crystal that really has none.", "A U can give moments to a compound with one d electron that really has none, as it does the metal SrVO₃, and VO₂, whose ions really pair."], "caution": "Some of these results are doubtful; see the notes after them.", "values": {"electron_mass_mₑ": 2.3, "electron_masses_by_direction_mₑ": {"in the ab plane": 2.4, "along c": 2.1}, "electron_density_of_states_mass_mₑ": 1.3, "effective_density_of_conduction_states_at_300_K_per_cm3": 3.7e+19, "distance_to_the_next_conduction_band_of_its_spin_eV": 0.03, "distance_to_the_conduction_bottom_of_the_other_spin_eV": 0.81, "hole_mass_mₑ": 3.5, "hole_masses_by_direction_mₑ": {"in the ab plane": 2.8, "along c": 6.6}, "hole_density_of_states_mass_mₑ": 3.9, "effective_density_of_valence_states_at_300_K_per_cm3": 1.9e+20, "distance_to_the_next_valence_band_of_its_spin_eV": 0.0, "distance_to_the_valence_top_of_the_other_spin_eV": 0.29}, "structure": {"cell": {"a": 6.87, "c": 9.522}, "sites": [["Tl", "4d", 0, 0.5, 0.25], ["V", "2a", 0, 0, 0], ["Cl", "4e", 0, 0, 0.2412], ["Cl", "8h", 0.2387, 0.2387, 0]], "relaxed_in": "r²SCAN+U+rVV10 (U = 1 eV on V)", "starting_structure": "a calculated one from the Alexandria database"}, "ground_state": {"method": "r²SCAN+U+rVV10", "program": "dft", "energy_above_hull_meV_per_atom": 0, "magnetic_order": "ferromagnetic", "kind_of_order_is_decided_in_this_method": false}, "notes_on_the_results": {"notes": ["The gap of these bands, 0.80 eV, is well under HSE06's, 1.82, but HSE06 can overstate the gaps of such compounds, so either may be the nearer.", "The remaining notes are on the crystal's structure and ground state.", "The crystal's relaxation began in space group P2_1/c with 18 atoms in the primitive cell, and ended within 0.03 Å of the higher symmetry of space group I4/mmm.", "The magnetic order is undecided, since the lowest states are too close to rank with confidence.", "The gap depends on the order: in r²SCAN+U+rVV10 and on the same k-points, another state, with opposed spins and no net moment, has a gap that is 0.19 eV wider.", "The bands are those of the cell of 18 atoms that gives the energy. It is made of copies or near copies of a smaller one, of 9 atoms, but a fresh r²SCAN+U+rVV10 run in that ended 0.8 meV per atom higher, with a gap of 0.71 eV on its own k-mesh. Such a difference can come from another state of the electrons, from a slight distortion that is lost, or from the k-mesh.", "A further r²SCAN+U+rVV10 start on the same structure and k-points, with the DFT code's light search for a lower state, ended at the same energy, as far as two builds can be compared. That search tries few states, and is no full test of this one's stability, so there may be a lower one, with other bands.", "The r²SCAN+U+rVV10 runs with spin–orbit coupling give no gap here, since they weren't set up from these bands."], "on_the_method": {"known_error": "We have no test on magnets or on bands as narrow as its holes', whose masses depend strongly on the functional and the U, and whose real carriers often hop as small polarons."}}, "run_times": {"this_property": ["r²SCAN+U+rVV10 single point with band energies, 7 runs (18 atoms, 96 k-points, spin-polarised): from 17 s (bands at 1 k-point) to 2.8 min (bands at 277 k-points) on 16 vCPUs (Intel Xeon), summing to 8.6 min.", "BoltzTraP2, band interpolation and Boltzmann transport (18 atoms, 12 bands, 602 irreducible k-points): 33 s on 16 vCPUs (AMD EPYC).", "Together these used 2.4 vCPU-hours."]}}